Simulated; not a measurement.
{"formula": "SrCuScSe3", "space_group": "Cmcm", "property": "electric field gradients and quadrupole couplings", "method": {"name": "r²SCAN", "program": "dft", "known_error": "In our tests on 74 crystals, 83 quadrupole couplings of various elements lay typically 10% from the measured ones, and within 25% four times in five, though small ones can be far off."}, "notes": ["The gradients are for atoms at rest. Vzz is the tensor's principal value of largest size. A coupling is the size of eQVzz/h, for the isotope's tabulated quadrupole moment Q (Stone, IAEA, INDC(NDS)-0833, 2021). A site's number counts its element's sites in the structure's order.", "The remaining notes are on the crystal's structure and ground state.", "r²SCAN puts Cu's and Ag's filled d levels too high, so such a compound's gap is typically 0.6 to 1.1 eV too narrow, and can close."], "structure": {"cell": {"a": 3.987, "b": 13.435, "c": 10.186}, "sites": [["Sr", "4c", 0, 0.2484, 0.25], ["Cu", "4c", 0, 0.5296, 0.25], ["Sc", "4a", 0, 0, 0], ["Se", "4c", 0, 0.9249, 0.25], ["Se", "8f", 0, 0.3659, 0.5572]], "relaxed_in": "r²SCAN", "starting_structure": "a calculated one from the Open Quantum Materials Database"}, "values": {"sites": {"Sr": {"Vzz_1e21_V_per_m2": 1.54, "asymmetry": 0.59, "isotope": "87Sr", "quadrupole_coupling_size_MHz": 11.3, "highest_NQR_line_MHz": 1.83}, "Cu": {"Vzz_1e21_V_per_m2": 0.73, "asymmetry": 0.55, "Vzz_axis": "along a", "isotope": "63Cu", "quadrupole_coupling_size_MHz": 3.86, "highest_NQR_line_MHz": 2.02}, "Sc": {"Vzz_1e21_V_per_m2": 0.71, "asymmetry": 0.2, "isotope": "45Sc", "quadrupole_coupling_size_MHz": 3.76, "highest_NQR_line_MHz": 0.803}, "Se1": {"Vzz_1e21_V_per_m2": -4.38, "asymmetry": 0.67}, "Se2": {"Vzz_1e21_V_per_m2": 6.46, "asymmetry": 0.36}}}, "ground_state": {"method": "r²SCAN", "program": "dft", "energy_above_hull_meV_per_atom": 0, "magnetic_order": "none"}, "notes_on_the_results": {"notes": ["By Löwdin's projections, Cu's d orbitals hold 9.79 electrons, and dxy + dx²−y² − (dxz + dyz)/2 − dz² is −0.01, with z along the axis of Vzz. These counts move charge from anions to cations, so they compare only between sites with like neighbours, and to about 0.03 electron. A positive imbalance makes Vzz more positive, but uneven p orbitals, which aren't counted, often outweigh it.", "The remaining notes are on the crystal's structure and ground state.", "The crystal's relaxation began in space group Pnma with 24 atoms in the primitive cell, and ended within 0.03 Å of the higher symmetry of space group Cmcm."]}, "run_times": {"this_property": ["r²SCAN single point with electric field gradients (12 atoms, 180 k-points): 49 s on 4 vCPUs (Intel Xeon).", "r²SCAN single point (12 atoms, 180 k-points): 71 s on 4 vCPUs (Intel Xeon).", "Together these used 8.0 vCPU-minutes."]}}